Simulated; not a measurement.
{"title": "Br• breaking the last Ge–Ge back bond of (*Ge)GeCl₃, on Ge(100)-(2×1), with one Cl on each dimer atom (after 2 Cl₂)", "sort": "a radical's attack on the last back bond", "process": "chemical etching, by neutral molecules or atoms in a vacuum, with no ions, light or solvent", "equation": "(*Ge)GeCl₃ + Br(g) → *Ge• + GeBrCl₃(g)", "notation": "A star marks an atom that is bound to the rest of the solid, a dot a dangling bond, and (g) one molecule or atom in the gas.", "surface": "Ge(100)-(2×1), with one Cl on each dimer atom. The surface had already been through (*Ge)₂(*GeCl)GeCl + Cl₂(g) → (*Ge)₂GeCl₂ + *GeCl₂. Then came (*Ge)₂GeCl₂ + Cl₂(g) → (*Ge)GeCl₃ + *GeCl. Each earlier step gave the lowest such product that a search found, whatever its barrier.", "molecules": ["Br, bromine atom"], "series": [{"series": "A radical breaks one of a surface atom's bonds (the surface: Ge(100)-(2×1), with one Cl on each dimer atom; the site: 1; the bond: to *Ge (a back bond); the atom's end groups: Cl₃; the atom's bonds to the solid: 1; the atom that the radical attacks: the reacting one; the earlier steps: 2 × Cl₂)", "what_changes": "the etchant", "here": "Br"}, {"series": "A radical breaks one of a surface atom's bonds (the etchant: Br; the atom's end groups: Cl₃; the atom's bonds to the solid: 1; the atom that the radical attacks: the reacting one; the earlier steps: 2 × Cl₂; the kind of bond: one to the solid)", "what_changes": "the surface and its site", "here": "Ge(100)-(2×1), with one Cl on each dimer atom; site 1; (*Ge)GeCl₃; bond to *Ge (a back bond)"}, {"series": "A radical breaks one of a surface atom's bonds (the etchant: Br; the surface: Ge(100)-(2×1), with one Cl on each dimer atom; the site: 1; the atom's end groups at first: Cl; the atom that the radical attacks: the reacting one; the kind of bond: one to the solid; the earlier steps' gas: Cl₂)", "what_changes": "the number of earlier steps on that atom", "here": "2, (*Ge)GeCl₃, bond to *Ge (a back bond)"}], "method": {"slab": "The slab was cut from the bulk crystal, with 7 atomic layers and an H-capped back. The lowest 2 layers and their H are held. For this record DFT relaxed all but the 32 held atoms of the slab's 84 (Ge₅₆H₁₆Cl₁₂), in a periodic cell of 11.31 by 11.31 Å at 90° (1.28 nm²) that is 27.5 Å high.", "dft": "Plane-wave PAW DFT, with a cutoff of 510 eV (around which the plane waves fade out), a 2×2 mesh of k-points shifted from Γ by 0.5 and 0.5 of a step, Gaussian smearing of 0.01 eV and a dipole correction. Each gas is one molecule in a box, at the same cutoff. Structures were converged on r²SCAN+rVV10's own forces, to 0.03 eV/Å unless a doubt says otherwise, by our optimiser, in which a learned potential only chooses the next point. Each energy is then a single point with a search for lower electronic states, magnetic ones included. The values in HSE06-D3(BJ), rev-vdW-DF2 and RPBE are such single points on r²SCAN+rVV10's structures, and not those methods' own minima or saddles. RPBE has no dispersion term, so can put a state that dispersion binds, as it does a large adsorbed molecule, far too high.", "search": "Paths were searched with the potential PET-MAD (PET-MAD-S 1.6, learned from r²SCAN without spin), with D3(BJ) added. From 1 choice of reacting atoms it relaxed 95 poses with the bonds half made, tried to climb from 1 of them to saddles, and drove the bonds from 10 other starts, and found 10 paths, repeats included. The lowest paths, if any, were then tried in DFT. Each saddle has a negative curvature in DFT, and was followed down on both sides. A lower path, or another reaction altogether, may exist. Any barrier between the gas and the path's start wasn't searched for in DFT. Beside those counts, a second search from 21 new starts, with another learned potential, offered DFT two further paths. Paths that begin after some other reaction were refused. The lowest product was also sought by a second search, from new starts. DFT's best path from those searches strayed from the named mechanism, with its top at -0.02 eV from the reactants apart in r²SCAN+rVV10. In a further try DFT led the etchant to the bond along 5 open lines, which PET-MAD had helped to choose. On a line, one of the etchant's atoms was held near points 0.2 Å apart while the rest relaxed roughly, and was then let go. Saddles were sought freely from the humps of any line that ended as asked. Of 5 starts, 5 gave the step's new bonds with no other change, and none took the etchant to another atom or bond. The path that is given came from that try. The adsorbed complex was relaxed from a minimum that this try or an earlier search had met.", "clusters": "A value “on a cluster” is the slab's in HSE06-D3(BJ), plus the named method's less HSE06-D3(BJ)'s on H9BrCl3Ge5, which is cut from each structure around the reacting atoms, with H on its 9 cut bonds. A gas is its own cluster. Those runs are the DFT code's, all-electron and scalar-relativistic, with the functionals in x2c-TZVPPall with added diffuse functions, and with no counterpoise correction. Whatever the cluster leaves out, such as most of a molecule's binding by dispersion, stays the hybrid's. As a test of the cut, the change from r²SCAN+rVV10 to HSE06-D3(BJ) in the barrier differs by 0.01 eV between cluster and slab, or 2% of that value.", "zero_point_terms": "They are harmonic, from the vibrations of 9 atoms at and around the reacting bonds, with all the others held.", "warnings": "The optimiser's points go through the program's interface for dynamics, which can warn of a trajectory's energy whenever the search jumps to an unrelated structure. A real change of electronic state at a given structure shows against its single point, and is then listed as a doubt."}, "known_errors": ["For five abstractions of H from silanes and germane by H or Br atoms in the gas, whose measured activation energies are 0.03 to 0.22 eV, r²SCAN+rVV10 and HSE06-D3(BJ) gave no barrier, and CCSD(T) on r²SCAN+rVV10's paths was 67% too low, so all missed our mark. The highest step of one atom's removal didn't predict the measured activation energies of eight whole etches of Si and SiO₂, and missed our mark. Three of those, all by halogens or their atoms, had a stage for which no path to a stable product was found, and the other five were off by 0.8 eV on average (about 80%).", "In a random 44 steps with a whole barrier, a harder search from another seed moved that by a mean 0.04 eV (3%), and lowered no highest saddle by over 0.05 eV, but in two it found only a barrier 0.3 or 0.5 eV (5 or 48%) higher. Of eight with a partial or stray path, it lowered one by 1.05 eV (75% of those barriers' mean). Of 11 with no barrier, it gave a saddle in one. ", "Energies are electronic ones, extrapolated to no smearing, with no zero-point, thermal or entropy terms and no spin–orbit coupling. They hold for this slab and coverage, and the slab's size wasn't varied for this case.", "A surface that earlier steps prepared may not be in its lowest form. ", "The earlier steps leave the group in a pit, where its neighbours' new atoms can press on it, and its leaving relieves that strain. ", "A radical's barrier depends on the side from which it comes, and even a harder search can miss the best side. "], "doubts": ["Semilocal DFT spreads an unpaired electron too widely, which usually lowers a radical's barriers, and can remove them.", "Spin–orbit coupling is left out. It lowers a free halogen atom more than a bound one, so energies from the gas are too low, slightly for Cl and most for I.", "Some of these results are doubtful; see the notes after them."], "reacting_bonds": {"mechanism_searched": "The radical binds to the reacting Ge atom, and the bond parts. An attack on the bond's other atom is another step.", "site_and_mechanism": "directly", "bonds_to_form": ["Ge49–Br85"], "bonds_to_break": ["Ge49–Ge42"]}, "outcome": "One saddle was found on the path. A free etchant may well be drawn to another atom first.", "values": [{"quantity": "barrier", "definition": "The energy of the saddle less that of the adsorbed complex. The path itself starts 0.03 eV above the latter, and no barrier between those two was calculated.", "eV": {"r²SCAN+rVV10": 0.45, "HSE06-D3(BJ)": 0.56, "rev-vdW-DF2": 0.3, "RPBE": 0.5, "ωB97M-V on a cluster": 0.62}, "agreement": "The slab's 3 methods with dispersion span 0.26 eV, or 58% of r²SCAN+rVV10's value.", "zero_point_term_to_add_eV": {"r²SCAN+rVV10": -0.01}}, {"quantity": "saddle's energy from the gas", "definition": "The energy of the saddle less that of the reactants apart. It's negative where the saddle lies below the gas's level.", "eV": {"r²SCAN+rVV10": 0.14, "HSE06-D3(BJ)": 0.29, "rev-vdW-DF2": -0.06, "RPBE": 0.48, "ωB97M-V on a cluster": 0.43}, "agreement": "The slab's 3 methods with dispersion disagree on the sign, and span 0.35 eV, or 250% of r²SCAN+rVV10's value. RPBE, without dispersion, has the same sign as r²SCAN+rVV10.", "zero_point_term_to_add_eV": {"r²SCAN+rVV10": 0.0}}, {"quantity": "reverse barrier", "definition": "The energy of the saddle less that of the path's end.", "eV": {"r²SCAN+rVV10": 3.19, "HSE06-D3(BJ)": 3.28, "rev-vdW-DF2": 2.92, "RPBE": 4.52, "ωB97M-V on a cluster": null}, "agreement": "The slab's 3 methods with dispersion span 0.36 eV, or 11% of r²SCAN+rVV10's value.", "zero_point_term_to_add_eV": {"r²SCAN+rVV10": -0.01}}, {"quantity": "adsorption energy", "definition": "The energy of the adsorbed complex less that of the reactants apart. It's negative where the gas binds, before it reacts. Only places near the reacting sites were searched.", "eV": {"r²SCAN+rVV10": -0.31, "HSE06-D3(BJ)": -0.28, "rev-vdW-DF2": -0.36, "RPBE": -0.02, "ωB97M-V on a cluster": -0.19}, "agreement": "The slab's 3 methods with dispersion agree on the sign, and span 0.08 eV, or 26% of r²SCAN+rVV10's value.", "zero_point_term_to_add_eV": {"r²SCAN+rVV10": 0.01}}, {"quantity": "reaction energy", "definition": "The energy of the products apart less that of the reactants apart. It's negative where the step releases energy. The surface after was relaxed from this path's end, and may not be in its lowest form.", "eV": {"r²SCAN+rVV10": -2.71, "HSE06-D3(BJ)": -2.56, "rev-vdW-DF2": -2.66, "RPBE": -4.25, "ωB97M-V on a cluster": null}, "agreement": "The slab's 3 methods with dispersion agree on the sign, and span 0.15 eV, or 6% of r²SCAN+rVV10's value. RPBE, without dispersion, has the same sign as r²SCAN+rVV10.", "zero_point_term_to_add_eV": {"r²SCAN+rVV10": 0.0}}, {"quantity": "reaction energy before anything leaves", "definition": "The energy of the path's end less that of the reactants apart.", "eV": {"r²SCAN+rVV10": -3.05, "HSE06-D3(BJ)": -3.0, "rev-vdW-DF2": -2.98, "RPBE": -4.04, "ωB97M-V on a cluster": null}, "agreement": "The slab's 3 methods with dispersion agree on the sign, and span 0.07 eV, or 2% of r²SCAN+rVV10's value. RPBE, without dispersion, has the same sign as r²SCAN+rVV10.", "zero_point_term_to_add_eV": {"r²SCAN+rVV10": 0.01}}, {"quantity": "desorption energy of what leaves", "definition": "The energy of the products apart less that of the path's end. It includes the surface's relaxation afterwards, and no barrier to it was searched for.", "eV": {"r²SCAN+rVV10": 0.34, "HSE06-D3(BJ)": 0.43, "rev-vdW-DF2": 0.32, "RPBE": -0.21, "ωB97M-V on a cluster": null}, "agreement": "The slab's 3 methods with dispersion agree on the sign, and span 0.11 eV, or 32% of r²SCAN+rVV10's value. RPBE, without dispersion, has the opposite sign to r²SCAN+rVV10.", "zero_point_term_to_add_eV": {"r²SCAN+rVV10": -0.01}}], "rate_constants": {"about": "log₁₀ of rates in s⁻¹ over one saddle at one site, by harmonic transition-state theory. Each takes its method's energies, and r²SCAN+rVV10's quantum vibrations of the atoms that the zero-point terms cover, with those under 50 cm⁻¹ raised to that. The spread is that of the methods with dispersion. It isn't the whole error, since tunnelling, other paths, anharmonic motion and the other atoms' entropy are left out. None is given where a barrier is too low for the theory, or from a molecule that the method binds by under 3kT. They haven't been checked against measurements, and aren't rates of growth or etching.", "tables": [{"of": "From the gas over the saddle. It's for a free site and an ideal gas at 1 Torr, and holds while adsorbed molecules mostly desorb again. None is given where they would mostly fill the site.", "rates": [{"celsius": 25, "log10_per_second": {"r²SCAN+rVV10": 1.4, "HSE06-D3(BJ)": -1.0, "rev-vdW-DF2": 4.8, "RPBE": -4.3, "ωB97M-V on a cluster": -3.4}, "spread_in_decades": 8.2}, {"celsius": 250, "log10_per_second": {"r²SCAN+rVV10": 2.6, "HSE06-D3(BJ)": 1.1, "rev-vdW-DF2": 4.5, "RPBE": -0.7, "ωB97M-V on a cluster": -0.2}, "spread_in_decades": 4.7}, {"celsius": 600, "log10_per_second": {"r²SCAN+rVV10": 3.2, "HSE06-D3(BJ)": 2.4, "rev-vdW-DF2": 4.4, "RPBE": 1.2, "ωB97M-V on a cluster": 1.6}, "spread_in_decades": 2.8}]}, {"of": "From the adsorbed complex over the saddle. The molecule can desorb instead, so this doesn't rank gases by how readily they react.", "rates": [{"celsius": 25, "log10_per_second": {"r²SCAN+rVV10": 4.8, "HSE06-D3(BJ)": 3.0, "rev-vdW-DF2": 7.5, "RPBE": null, "ωB97M-V on a cluster": 2.1}, "spread_in_decades": 5.4}, {"celsius": 250, "log10_per_second": {"r²SCAN+rVV10": 8.1, "HSE06-D3(BJ)": 7.1, "rev-vdW-DF2": 9.6, "RPBE": null, "ωB97M-V on a cluster": 6.6}, "spread_in_decades": 3.0}, {"celsius": 600, "log10_per_second": {"r²SCAN+rVV10": 9.9, "HSE06-D3(BJ)": 9.2, "rev-vdW-DF2": 10.8, "RPBE": null, "ωB97M-V on a cluster": null}}]}, {"of": "Backwards from the path's end over the saddle. The molecule can desorb instead, so this doesn't rank gases by how readily they react.", "rates": [{"celsius": 25, "log10_per_second": {"r²SCAN+rVV10": -41.6, "HSE06-D3(BJ)": -43.2, "rev-vdW-DF2": -37.0, "RPBE": null}, "spread_in_decades": 6.2}, {"celsius": 250, "log10_per_second": {"r²SCAN+rVV10": -18.5, "HSE06-D3(BJ)": -19.4, "rev-vdW-DF2": -15.9, "RPBE": null}, "spread_in_decades": 3.5}, {"celsius": 600, "log10_per_second": {"r²SCAN+rVV10": -6.2, "HSE06-D3(BJ)": -6.7, "rev-vdW-DF2": -4.6, "RPBE": null}, "spread_in_decades": 2.1}]}]}, "notes": ["A separate search over sites and conformers found no product of this equation alone that lies more than 0.05 eV below this path's.", "ωB97M-V on a cluster gave no energy for the path's end and the surface after the step. A closed shell or a doublet on the cluster can't stand for the slab's spin."], "states": {"about": "All of these are r²SCAN+rVV10's, unless a key names another method. An atom's number is its place in the cell, and a bonded neighbour is any atom within about 1.3 times the sum of the covalent radii, which at a saddle can be a mere contact. Energies count from the surface before the step, with any arriving gas far away. An imaginary wavenumber is from DFT's curvature along a direction that the optimiser's model gave, so its size is a lower limit. Bader's charges are left out where their basins were doubtful, and on a slab with covalent bonds between like atoms, where their signs can mislead. Löwdin's are on another scale, and are too positive by the electrons that their orbitals miss, as their mean shows. Atoms' moments are Hirshfeld's. A slab's gap and edges are those of the whole thin slab at its k-points, surface states and underside included, so they aren't the material's own. Those points omit Γ, so they can overstate even the slab's gap, and serve only to compare states. Where a molecule has no bound empty level, its LUMO is a state of its box. The dipole is the whole cell's, and is positive where its positive end is on top.", "in_order": [{"state": "the surface before the step", "is": "a minimum", "lengths_Å": {"Ge49–Ge42": 2.56}, "bonded_neighbours_Å": {"Ge42": "Ge50 2.49, Ge37 2.52, Ge34 2.54, Ge49 2.56", "Ge49": "Cl83 2.16, Cl73 2.19, Cl81 2.19, Ge42 2.56"}, "loewdin_charges_e": {"Ge42": 0.05, "Ge49": 0.73, "mean of all atoms": 0.03}, "gap_eV": {"r²SCAN+rVV10": 1.32, "HSE06-D3(BJ)": 1.73}, "band_edges_from_the_vacuum_eV": {"r²SCAN+rVV10": {"highest_filled": -6.62, "lowest_empty": -5.3}, "HSE06-D3(BJ)": {"highest_filled": -6.87, "lowest_empty": -5.14}}, "dipole_e_Å": -1.26}, {"state": "the arriving gas", "is": "an atom of Br", "bonded_neighbours_Å": {"Br85": "none"}, "loewdin_charges_e": {"Br85": 0.01, "mean of all atoms": 0.01}, "moments_muB": {"molecule": 1.0, "Br85": 1.0}}, {"state": "the adsorbed complex", "is": "a minimum off the path, the lowest that was found with the gas whole, which may lie at another site", "energy_eV": -0.31, "lengths_Å": {"Br85–Cl73": 2.9, "Br85–Cl75": 3.68}, "bonded_neighbours_Å": {"Cl73": "Ge49 2.22", "Cl75": "Ge51 2.14", "Br85": "none"}, "loewdin_charges_e": {"Cl73": -0.17, "Cl75": -0.16, "Br85": -0.12, "mean of all atoms": 0.03}, "moments_muB": {"cell": 1.0, "Br85": 0.82, "Cl73": 0.14}, "gap_eV": {"r²SCAN+rVV10": 0.83, "HSE06-D3(BJ)": 1.45}, "dipole_e_Å": -1.46}, {"state": "the path's start", "is": "a minimum", "energy_eV": -0.28, "lengths_Å": {"Ge49–Br85": 4.48, "Ge49–Ge42": 2.56}}, {"state": "the saddle", "is": "a saddle", "energy_eV": 0.14, "lengths_Å": {"Ge49–Br85": 2.96, "Ge49–Ge42": 2.66}, "angles_deg": {"Ge42–Ge49–Br85": 134}, "imaginary_wavenumber_per_cm": 148, "bonded_neighbours_Å": {"Ge42": "Ge50 2.49, Ge37 2.53, Ge34 2.56, Ge49 2.66", "Ge49": "Cl83 2.14, Cl81 2.22, Cl73 2.23, Ge42 2.66, Br85 2.96", "Br85": "Ge49 2.96"}, "loewdin_charges_e": {"Ge42": 0.05, "Ge49": 0.76, "Br85": -0.13, "mean of all atoms": 0.03}, "moments_muB": {"cell": 1.0, "Br85": 0.61, "Cl74": 0.13}, "gap_eV": {"r²SCAN+rVV10": 0.15, "HSE06-D3(BJ)": 0.46}, "dipole_e_Å": -1.33}, {"state": "the path's end", "is": "a minimum", "energy_eV": -3.05, "lengths_Å": {"Ge49–Br85": 2.27, "Ge49–Ge42": 6.43}, "bonded_neighbours_Å": {"Ge42": "Ge37 2.45, Ge50 2.45, Ge34 2.46", "Ge49": "Cl81 2.12, Cl83 2.12, Cl73 2.12, Br85 2.27", "Br85": "Ge49 2.27"}, "loewdin_charges_e": {"Ge42": 0.05, "Ge49": 0.97, "Br85": -0.13, "mean of all atoms": 0.03}, "moments_muB": {"cell": -1.0, "Ge42": -0.44}, "gap_eV": {"r²SCAN+rVV10": 0.71, "HSE06-D3(BJ)": 1.04}, "dipole_e_Å": -1.06}, {"state": "the surface after the step", "is": "a minimum", "bonded_neighbours_Å": {"Ge42": "Ge37 2.44, Ge50 2.45, Ge34 2.46"}, "loewdin_charges_e": {"Ge42": 0.05, "mean of all atoms": 0.03}, "moments_muB": {"cell": -1.0, "Ge42": -0.44}, "gap_eV": {"r²SCAN+rVV10": 0.72, "HSE06-D3(BJ)": 1.04}, "band_edges_from_the_vacuum_eV": {"r²SCAN+rVV10": {"highest_filled": -6.15, "lowest_empty": -5.44}, "HSE06-D3(BJ)": {"highest_filled": -6.36, "lowest_empty": -5.32}}, "dipole_e_Å": -1.13}, {"state": "the leaving gas", "is": "a molecule of GeBrCl₃", "lengths_Å": {"Ge49–Br85": 2.27}, "bonded_neighbours_Å": {"Ge49": "Cl83 2.12, Cl81 2.12, Cl73 2.12, Br85 2.27", "Br85": "Ge49 2.27"}, "loewdin_charges_e": {"Ge49": 0.99, "Br85": -0.13, "mean of all atoms": 0.06}, "homo_lumo_gap_eV": {"r²SCAN+rVV10": 4.74, "HSE06-D3(BJ)": 5.68}}]}, "structures": {"about": "Positions in Å of the reacting groups and the atoms that hold them, with the vacuum along +z. The minima and saddles are r²SCAN+rVV10's. The slab is periodic in its plane, so two bonded atoms may be printed a cell apart.", "the path's start": "Ge34 5.71 8.43 12.85; Ge37 8.44 5.67 12.64; Ge42 7.21 7.05 14.35; Ge49 6.52 6.56 16.77; Ge50 9.27 8.05 15.31; Cl73 6.08 8.69 16.92; Cl81 8.45 6.08 17.68; Cl83 5.22 5.80 18.30; Br85 8.25 9.35 19.82", "the saddle": "Ge34 5.73 8.42 12.87; Ge37 8.43 5.67 12.66; Ge42 7.20 7.02 14.42; Ge49 6.69 6.73 17.01; Ge50 9.31 8.03 15.27; Cl73 5.90 8.78 16.63; Cl81 8.61 5.74 17.52; Cl83 5.25 5.83 18.30; Br85 7.52 8.21 19.44", "the path's end": "Ge34 5.70 8.47 12.69; Ge37 8.47 5.66 12.50; Ge42 7.10 6.97 14.05; Ge49 6.55 5.20 20.20; Ge50 9.00 7.90 15.30; Cl73 5.52 6.44 18.83; Cl81 8.63 5.35 19.85; Cl83 5.93 3.19 19.91; Br85 6.08 5.86 22.32"}, "notes_on_the_results": {"doubts": ["The layer is crowded, with a Cl of the reacting atom 3.14 Å from another atom's, and the energies include that strain or its relief."]}, "run_times": ["search for the lowest product with the learned potential PET-MAD and D3(BJ), 3 runs (82 to 85 atoms): 81 to 235 s each on 16 vCPUs (AMD EPYC, Intel Xeon).", "r²SCAN+rVV10 relaxation, with the learned potential PET-MAD choosing the steps, 20 runs (80 to 85 atoms): 44 to 7,740 s each on 16 vCPUs (AMD EPYC, Intel Xeon, Intel Xeon 6975P-C).", "r²SCAN+rVV10 single point, with a search for lower electronic states, 36 runs (80 to 85 atoms): 86 to 863 s each on 16 vCPUs (AMD EPYC, AMD EPYC 9755, Intel Xeon, Intel Xeon 6975P-C).", "r²SCAN+rVV10 relaxation of a molecule in the DFT code, with the learned potential PET-MAD choosing the steps, 6 runs (1 to 5 atoms): 10 to 67 s each on 8 vCPUs (AMD EPYC, Intel Xeon).", "r²SCAN+rVV10 single point of a molecule in the DFT code, with a search for lower electronic states, 6 runs (1 to 5 atoms): 13 to 63 s each on 8 vCPUs (AMD EPYC, AMD EPYC 9755).", "relaxations with the learned potential PET-MAD and D3(BJ) (84 atoms): 212 s on 8 vCPUs (AMD EPYC).", "search for the step's paths with the learned potential PET-MAD and D3(BJ), 2 runs (85 atoms): 585 to 1,447 s each on 16 vCPUs (AMD EPYC, Intel Xeon).", "starts for a second search with the learned potential PET-MAD and D3(BJ), 2 runs (85 atoms): 97 to 172 s each on 8 vCPUs (AMD EPYC, Intel Xeon).", "searches for saddles and their ends with a learned potential, and not DFT, 2 runs (85 atoms): 23 to 206 s each on one shared H100.", "single points on a second search's paths with the learned potential PET-MAD and D3(BJ), 2 runs (85 atoms): 73 to 124 s each on 4 vCPUs (AMD EPYC, Intel Xeon).", "r²SCAN+rVV10 search for saddles and their ends in the DFT code, with the learned potential PET-MAD choosing the steps, 4 runs (85 atoms): 1,697 to 7,866 s each on 16 vCPUs (AMD EPYC, Intel Xeon).", "first guesses at the step's saddles with the learned potential PET-MAD and D3(BJ) (85 atoms): 134 s on 16 vCPUs (Intel Xeon).", "relaxations with a learned potential, and not DFT (80 atoms): 13 s on one shared H100.", "checks of the proposed structures with the learned potential PET-MAD and D3(BJ) (85 atoms): 59 s on 8 vCPUs (AMD EPYC).", "rev-vdW-DF2 single point, with a search for lower electronic states, 3 runs (80 to 84 atoms): 145 to 186 s each on 16 vCPUs (AMD EPYC, Intel Xeon).", "RPBE single point, with a search for lower electronic states, 3 runs (80 to 84 atoms): 67 to 129 s each on 16 vCPUs (AMD EPYC).", "HSE06-D3(BJ) single point, with a search for lower electronic states (80 atoms): 22 s on one H100.", "rev-vdW-DF2 single point of a molecule in the DFT code, with a search for lower electronic states, 2 runs (1 to 5 atoms): 15 to 55 s each on 8 vCPUs (AMD EPYC).", "RPBE single point of a molecule in the DFT code, with a search for lower electronic states, 2 runs (1 to 5 atoms): 8 to 26 s each on 8 vCPUs (AMD EPYC).", "HSE06-D3(BJ) single point of a molecule in the DFT code, with a search for lower electronic states, 2 runs (1 to 5 atoms): 17 to 24 s each on 8 vCPUs (AMD EPYC).", "HSE06-D3(BJ) single point, with a search for lower electronic states, 2 runs (84 atoms): 19 to 22 s each on one H200.", "rev-vdW-DF2 single points on 6 structures in the DFT code, with a search for lower electronic states (85 atoms): 1,928 s on 16 vCPUs (AMD EPYC 9755).", "RPBE single points on 6 structures in the DFT code, with a search for lower electronic states (85 atoms): 1,871 s on 16 vCPUs (AMD EPYC 9755).", "HSE06-D3(BJ) single points on 6 structures in the DFT code, with a search for lower electronic states (85 atoms): 164 s on one H100.", "r²SCAN+rVV10 force constants by finite differences in the DFT code, 21 runs (80 to 85 atoms): 616 to 3,835 s each on 16 vCPUs (AMD EPYC, AMD EPYC 9755, Intel Xeon, Intel Xeon 6975P-C).", "r²SCAN+rVV10 force constants by finite differences in the DFT code, 2 runs (1 to 5 atoms): 61 to 67 s each on 8 vCPUs (AMD EPYC).", "rev-vdW-DF2 single points on 8 structures in the DFT code, with a search for lower electronic states (85 atoms): 2,432 s on 16 vCPUs (Intel Xeon).", "RPBE single points on 8 structures in the DFT code, with a search for lower electronic states (85 atoms): 1,132 s on 16 vCPUs (AMD EPYC).", "HSE06-D3(BJ) single points on 8 structures in the DFT code, with a search for lower electronic states (85 atoms): 198 s on one H100.", "search for open lines to the bond with the learned potential PET-MAD and D3(BJ) (85 atoms): 1,278 s on 16 vCPUs (AMD EPYC).", "r²SCAN+rVV10 search for a direct attack in the DFT code, with the learned potential PET-MAD choosing the steps, 5 runs (85 atoms): 3,373 to 3,869 s each on 16 vCPUs (AMD EPYC).", "rev-vdW-DF2 single points on 4 structures in the DFT code, with a search for lower electronic states, 2 runs (85 atoms): 835 to 1,318 s each on 16 vCPUs (Intel Xeon 6975P-C, Intel Xeon Platinum 8488C).", "RPBE single points on 4 structures in the DFT code, with a search for lower electronic states, 2 runs (85 atoms): 791 to 900 s each on 16 vCPUs (AMD EPYC 9755).", "HSE06-D3(BJ) single points on 4 structures in the DFT code, with a search for lower electronic states, 2 runs (85 atoms): 102 to 136 s each on one H100.", "single points of a molecule or a capped cluster in HSE06-D3(BJ), ωB97M-V, r²SCAN+rVV10, in a triple-zeta basis, in the DFT code, 5 runs (1 to 18 atoms): 3 to 171 s each on 8 vCPUs (AMD EPYC, AMD EPYC 9755)."]}